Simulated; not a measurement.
{"formula": "C6H12MnN8O2", "space_group": "C2/c", "property": "relaxed structure and formation energy", "method": {"name": "r²SCAN+rVV10", "program": "dft", "known_error": "On molecular and organic crystals with hydrogen in our tests, none with a Hubbard U, it put 14 formation energies 0.1 eV per atom below their measured enthalpies, and made volumes 5% too small, on average. Its competing phases and elements may have used one too. Put on one zero, their energies agreed within 0.13 meV per atom in nine of ten, but about one magnetic run in fifty ended in another state."}, "notes": ["The hull is built from a list of measured and predicted phases of these elements, in the same method. Most of those were relaxed by a learned potential and then loosely by DFT, which in a few left the potential's cell as it was.", "In our tests the cohesive energies of 22 transition metals missed by 0.4 eV per atom on average, and a compound carries its elements' errors in proportion.", "The formation energy leaves out zero-point energy, which matters with so much hydrogen.", "An organic compound can lie far above the hull and still keep, since its bonds change only over high barriers.", "The groups are judged by their atoms' distances, and leave out bonds to metals.", "A label such as C1 counts that element's sites, in the structure's order.", "The formation energy is relative to antiferromagnetic δ-Mn (lower in r²SCAN+rVV10 than its usual form), graphite, O₂ molecules, N₂ molecules and H₂ molecules.", "Our list of phases has no other structure of this formula, so none was compared.", "r²SCAN makes azides too stable beside N₂. In our tests without dispersion, 11 metal azides all came out below their measured formation enthalpies (Gray and Waddington, 1956, Proc. R. Soc. Lond. A 235, 106), by 0.5 to 1.1 eV for each N₃ group. So an azide can seem stable though the real one would release energy by giving off N₂.", "Without a U, the gap in r²SCAN+rVV10 of a compound with moments on an open d shell can be several times too narrow.", "r²SCAN+rVV10 can choose the wrong magnetic order, or give one to a crystal that really has none."], "structure": {"cell": {"a": 20.08, "b": 7.635, "c": 7.156, "beta": 92.66}, "sites": [["Mn", "4c", 0.25, 0.25, 0], ["C", "8f", 0.0315, 0.1973, 0.7932], ["C", "8f", 0.0325, 0.1036, 0.2922], ["C", "8f", 0.0693, 0.2695, 0.3323], ["O", "8f", 0.1757, 0.064, 0.0626], ["N", "8f", 0.0629, 0.0472, 0.835], ["N", "8f", 0.1824, 0.4668, 0.0641], ["N", "8f", 0.1964, 0.4001, 0.6365], ["N", "8f", 0.2093, 0.265, 0.7097], ["H", "8f", 0.0387, 0.364, 0.4045], ["H", "8f", 0.0582, 0.3175, 0.8293], ["H", "8f", 0.0846, 0.3307, 0.2026], ["H", "8f", 0.1147, 0.2439, 0.4165], ["H", "8f", 0.1368, 0.0513, 0.9727], ["H", "8f", 0.1875, 0.0532, 0.6102]], "relaxed_in": "r²SCAN+rVV10", "before_relaxation": {"source": "a measured one from the Crystallography Open Database", "space_group": "C2/c", "cell": {"a": 20.438, "b": 7.711, "c": 7.457, "beta": 93.76}, "sites": [["Mn", "4c", 0.25, 0.25, 0], ["C", "8f", 0.0307, 0.1856, 0.7948], ["C", "8f", 0.0317, 0.1121, 0.2944], ["C", "8f", 0.068, 0.2771, 0.3391], ["O", "8f", 0.178, 0.0588, 0.0563], ["N", "8f", 0.0617, 0.0368, 0.8396], ["N", "8f", 0.182, 0.464, 0.0745], ["N", "8f", 0.1946, 0.4046, 0.6464], ["N", "8f", 0.2055, 0.2699, 0.7183], ["H", "8f", 0.0406, 0.3533, 0.4032], ["H", "8f", 0.0509, 0.2907, 0.8247], ["H", "8f", 0.0795, 0.3324, 0.2301], ["H", "8f", 0.1071, 0.2514, 0.4125], ["H", "8f", 0.1432, 0.0479, 0.9942], ["H", "8f", 0.1876, 0.0368, 0.5937]]}}, "values": {"formation_energy_eV_per_atom": -0.202, "energy_above_hull_meV_per_atom": 247, "cohesive_energy_eV_per_atom": 4.4, "band_gap_eV": 1.2, "gap_is_direct": true, "least_direct_gap_eV": 1.2, "density_g_per_cm3": 1.72, "volume_Å3_per_atom": 9.45, "magnetic_order": "antiferromagnetic", "kind_of_order_is_decided_in_this_method": true, "net_moment_μB_per_formula_unit": 0.0, "covalent_groups_of_non_metals_per_formula_unit": {"C6H8N2": 1, "H2O": 2, "N3": 2}, "dimensions_of_bonding": 2, "is_polar": false, "nearest_neighbours_Å": {"O–H": 0.98, "C–H": 1.09, "N–N": 1.17, "C–N": 1.33, "Mn–O": 2.12}, "neighbours": {"Mn": "2 O at 2.12 Å and 4 N at 2.20 Å [MnO₂N₄ octahedron]", "C1": "1 H at 1.09 Å, 1 N at 1.34 Å and 1 C at 1.38 Å (N–C–C 121°)", "C2": "1 N at 1.33 Å and 2 C at 1.41 and 1.49 Å", "C3": "3 H (2 at 1.09 and 1 at 1.10 Å) and 1 C at 1.49 Å", "O": "2 H at 0.98 and 0.99 Å (108° apart) and 1 Mn at 2.12 Å", "N1": "2 C at 1.33 and 1.34 Å (119° apart)", "N2 and N4": "1 N at 1.17 to 1.18 Å and 1 Mn at 2.20 Å (N–N–Mn 122 to 128°)", "N3": "2 N at 1.17 and 1.18 Å (179° apart)", "H1, H2, H3 and H4": "1 C at 1.09 to 1.10 Å", "H5": "1 O at 0.99 Å, facing 1 N at 1.74 Å (O–H···N 172°)", "H6": "1 O at 0.98 Å, facing 1 N at 1.81 Å (O–H···N 177°)"}, "lowest_mixture_of_other_formulas": [{"formula": "C3H6N6", "space_group": "P2_1/c", "share_of_atoms": 0.517, "formation_energy_eV_per_atom": -0.23}, {"formula": "NH3", "space_group": "P2_13", "share_of_atoms": 0.184, "formation_energy_eV_per_atom": -0.365, "structure_is_from": "the Materials Project"}, {"formula": "NH4CH2O2N", "space_group": "Ibam", "share_of_atoms": 0.126, "formation_energy_eV_per_atom": -0.731, "structure_is_from": "the Materials Project"}, {"formula": "C", "share_of_atoms": 0.092}, {"formula": "Mn3O4", "space_group": "I4_1/amd", "share_of_atoms": 0.081, "formation_energy_eV_per_atom": -2.125}], "energy_above_that_mixture_meV_per_atom": 247}, "measured": ["Measured at 99 K: a = 20.438 Å, b = 7.711 Å, c = 7.457 Å and β = 93.76° (Inorganic Chemistry, 2006; COD 4300422). The relaxed volume is 6.5% smaller. In the measured cell, the relaxed fractional coordinates put every atom but H within 0.12 Å of its measured place, and every H within 0.26 Å. A measured place of H is often rough, above all where it was found with X-rays, which hardly see H and put it too near the atom that it is bonded to.", "Measured: volume 10.11 Å³/atom (99 K, diffraction)."], "notes_on_the_results": {"notes": ["DFT reaches this structure both by itself and after a learned potential has taken the relaxation's first steps. No distortion of lower symmetry was looked for, except any that an order of spins or orbitals brings, so the crystal may be unstable against one.", "Its volume ends 7% smaller than in the measured structure from which it began. The calculation leaves out thermal and zero-point expansion.", "The strongest bonds, judged by their lengths, form layers and separate C₆H₈N₂ groups, and the shortest contact between those is N–H at 1.74 Å. Between atoms other than H it is O–N at 2.73 Å.", "The relaxed crystal is itself among the listed phases, and the Materials Project or the COD lists a sample in its space group.", "The band gap is direct, at the zone-boundary point k = (0.5, 0.5, 0). Here k is in the reciprocal axes of the conventional cell."]}, "run_times": {"relaxation_and_ground_state": ["The learned potential PET-OMat, first guess at the structure, which DFT may not use (58 atoms): 26 s on 4 vCPUs (AMD EPYC).", "r²SCAN+rVV10 single point, 15 runs (spin-polarised): from 11 s (58 atoms, 36 k-points, light settings) to 54 s (116 atoms, 24 k-points, light settings) on 16 vCPUs (AMD EPYC), summing to 6.1 min.", "r²SCAN+rVV10 relaxation, 8 runs (58 atoms, spin-polarised): from 18 s (24 k-points, 2 steps) to 81 s (32 k-points, 16 steps) on 16 vCPUs (AMD EPYC), summing to 5.9 min.", "r²SCAN+rVV10 single point with band energies, 3 runs (58 atoms, 72 k-points, spin-polarised): from 51 s (bands at 54 k-points) to 63 s (bands at 80 k-points) on 16 vCPUs (AMD EPYC), summing to 2.9 min.", "Together these used 4.0 vCPU-hours."]}}